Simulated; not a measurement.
{"formula": "La2Pd4Ga3", "space_group": "Cmce", "property": "relaxed structure and formation energy", "method": {"name": "r²SCAN", "program": "dft", "known_error": "On alloys and other crystals with few anions or none in our tests, it missed measured formation enthalpies by 0.05 eV per atom and volumes by 1.5% on average. Its competing phases and elements may have used any of our builds. Put on one zero, their energies agreed within 0.13 meV per atom in nine of ten, but about one magnetic run in fifty ended in another state."}, "notes": ["A learned potential took the relaxation's first steps, and DFT finished it. No distortion of lower symmetry was looked for, except any that an order of spins or orbitals brings, so the crystal may be unstable against one.", "The hull is built from a list of measured and predicted phases of these elements, in the same method. Most of those were relaxed by a learned potential and then loosely by DFT, which in a few left the potential's cell as it was.", "In our tests the cohesive energies of 22 transition metals missed by 0.4 eV per atom on average, and a compound carries its elements' errors in proportion.", "The states at the Fermi level are averaged over about 0.1 eV.", "A label such as Pd1 counts that element's sites, in the structure's order.", "The formation energy is relative to double hcp La, fcc Pd (ferromagnetic in r²SCAN, unlike the real metal; the moments lower that metal by about 10 meV per Pd atom) and α-Ga.", "Our list of phases has no other structure of this formula, so none was compared."], "values": {"formation_energy_eV_per_atom": -0.845, "energy_above_hull_meV_per_atom": 38, "cohesive_energy_eV_per_atom": 4.49, "band_gap_eV": 0.0, "states_at_fermi_level_per_eV_per_atom": 0.64, "unenhanced_sommerfeld_coefficient_mJ_per_K2_per_mol_of_atoms": 1.51, "density_g_per_cm3": 8.78, "volume_Å3_per_atom": 19.19, "magnetic_order": "none", "dimensions_of_bonding": 3, "is_polar": false, "nearest_neighbours_Å": {"Pd–Ga": 2.59, "La–Pd": 2.96}, "neighbours": {"La": "8 Pd at 2.96 to 3.40 Å, 7 Ga at 3.18 to 3.62 Å and 3 La (1 at 3.69 and 2 at 3.85 Å)", "Pd1": "3 Ga (2 at 2.60 and 1 at 2.62 Å), 4 Pd (2 at 2.87 and 2 at 3.09 Å) and 4 La (2 at 2.96 and 2 at 3.40 Å)", "Pd2": "5 Ga (2 at 2.59, 2 at 2.66 and 1 at 2.90 Å), 2 Pd at 3.09 Å and 4 La (2 at 3.13, 1 at 3.26 and 1 at 3.39 Å)", "Ga1": "6 Pd (4 at 2.60 and 2 at 2.90 Å) and 6 La (4 at 3.41 and 2 at 3.62 Å) [icosahedron]", "Ga2": "5 Pd (2 at 2.59, 1 at 2.62 and 2 at 2.66 Å), 2 Ga at 2.87 Å and 4 La (2 at 3.18 and 2 at 3.47 Å)"}, "lowest_mixture_of_other_formulas": [{"formula": "LaPd2Ga2", "space_group": "P4/nmm", "share_of_atoms": 0.556, "formation_energy_eV_per_atom": -0.87, "structure_is_from": "the Materials Project"}, {"formula": "LaPd2Ga", "space_group": "Pnma", "share_of_atoms": 0.444, "formation_energy_eV_per_atom": -0.898, "structure_is_from": "the Materials Project"}], "energy_above_that_mixture_meV_per_atom": 38}, "structure": {"cell": {"a": 5.744, "b": 15.9, "c": 7.563}, "sites": [["La", "8f", 0, 0.1096, 0.4195], ["Pd", "8e", 0.25, 0.4336, 0.25], ["Pd", "8f", 0, 0.1824, 0.0169], ["Ga", "4a", 0, 0, 0], ["Ga", "8e", 0.25, 0.2691, 0.25]], "relaxed_in": "r²SCAN", "before_relaxation": {"source": "a calculated one from the Alexandria database", "space_group": "Cmce", "cell": {"a": 5.78, "b": 15.905, "c": 7.654}, "sites": [["La", "8f", 0, 0.1102, 0.4191], ["Pd", "8e", 0.25, 0.4354, 0.25], ["Pd", "8f", 0, 0.182, 0.0177], ["Ga", "4a", 0, 0, 0], ["Ga", "8e", 0.25, 0.2695, 0.25]]}}, "notes_on_the_results": {"notes": ["The relaxed crystal is itself among the listed phases, one from Alexandria.", "No lower state came from starting with parallel or opposed spins."]}, "run_times": {"relaxation_and_ground_state": ["The learned potential PET-MAD, first guess at the structure, which DFT may not use (18 atoms): 12 s on 4 vCPUs (Intel Xeon).", "r²SCAN single point, 11 runs: from 9 s (18 atoms, 96 k-points, light settings) to 86 s (18 atoms, 96 k-points, spin-polarised, light settings) on 4 vCPUs, summing to 7.9 min.", "r²SCAN single point (36 atoms, 72 k-points, spin-polarised, light settings): 3.1 min on 16 vCPUs (AMD EPYC).", "r²SCAN relaxation (18 atoms, 120 k-points, 5 steps): 10 s on 16 vCPUs (AMD EPYC).", "r²SCAN single point with band energies (18 atoms, 144 k-points, bands at 134 k-points): 96 s on 4 vCPUs (Intel Xeon 6975P-C).", "Together these used 91 vCPU-minutes."]}}